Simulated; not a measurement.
{"formula": "MnNb3O8", "space_group": "Cm", "property": "band gap and magnetic moments under pressure", "method": {"name": "r²SCAN+U (U = 1.7 eV on Mn), from cells of slightly less and more volume with the shape and atoms relaxed, at 0 K", "program": "dft", "known_error": "In our tests of r²SCAN on nine mostly stiff crystals without moments, the gap's dE/d ln V was on average 1.0 eV from the measured one and its dE/dP 7 meV per GPa, though a soft crystal's error per GPa can be many times that, and those tests say nothing of a magnet's slopes."}, "notes": ["The remaining notes are on the crystal's structure and ground state.", "In our tests on oxides, the gap in r²SCAN with a U missed measured ones by 0.5 eV on average, and was about as often too wide as too narrow.", "r²SCAN+U can choose the wrong magnetic order, or give one to a crystal that really has none."], "caution": "Some of these results are doubtful; see the notes after them.", "values": {"gap_slope_with_pressure_meV_per_GPa": -10.6, "gap_slope_with_log_volume_eV": 1.75, "least_direct_gap_slope_with_log_volume_eV": 0.8, "log_moment_slope_with_log_volume": 0.21, "hydrostatic_bulk_modulus_GPa": 165}, "structure": {"cell": {"a": 12.959, "b": 3.888, "c": 6.83, "beta": 106.57}, "sites": [["Mn", "2a", 0, 0, 0], ["Nb", "2a", 0.092, 0, 0.5745], ["Nb", "2a", 0.2941, 0, 0.0064], ["Nb", "2a", 0.3884, 0, 0.5887], ["O", "2a", 0.0627, 0, 0.3051], ["O", "2a", 0.144, 0, 0.9163], ["O", "2a", 0.2479, 0, 0.6469], ["O", "2a", 0.3306, 0, 0.2995], ["O", "2a", 0.4349, 0, 0.9142], ["O", "2a", 0.5534, 0, 0.6014], ["O", "2a", 0.8178, 0, 0.001], ["O", "2a", 0.9339, 0, 0.6187]], "relaxed_in": "r²SCAN+U (U = 1.7 eV on Mn)", "starting_structure": "a calculated one from the Alexandria database"}, "ground_state": {"method": "r²SCAN+U", "program": "dft", "energy_above_hull_meV_per_atom": 60, "band_gap_eV": 0.08, "magnetic_order": "ferrimagnetic", "kind_of_order_is_decided_in_this_method": false}, "notes_on_the_results": {"notes": ["With 1% less and more volume (steps of 0.01 in ln V), and the shape and atoms relaxed, in the same magnetic order, the pressure changes by +1.68 and −1.62 GPa, which is a bulk modulus of 165 GPa. Each 1% of volume changes a by 0.34%, b by 0.29% and c by 0.40%, and the angles too.", "The r²SCAN+U gap changes by −18 meV when squeezed and by +17 meV when stretched, so dE/d ln V is 1.75 eV and dE/dP is −10.6 meV per GPa.", "The least direct gap changes by −8 meV when squeezed and by +8 meV when stretched, so its dE/d ln V is 0.80 eV and its dE/dP is −4.8 meV per GPa.", "The integral of the spin density's size, which is 0.50 μB per atom, changes by −0.21% when squeezed and by +0.20% when stretched, so d ln m/d ln V is 0.21. The net moment changes by −0.002 and +0.001 μB per formula unit.", "A slope of under 1 eV in the volume is within the method's error, so even its sign is unsure.", "The remaining notes are on the crystal's structure and ground state.", "The magnetic order is undecided, since the lowest states are too close to rank with confidence."]}, "run_times": {"this_property": ["r²SCAN+U relaxation in a fixed cell, 11 runs (24 atoms, 280 k-points, spin-polarised): from 3.5 min (4 steps) to 13 min (5 steps) on 16 vCPUs, summing to 84 min.", "r²SCAN+U single point with band energies, 3 runs (24 atoms, 280 k-points, spin-polarised): from 2.5 min (bands at 389 k-points) to 3.8 min (bands at 207 k-points) on 16 vCPUs, summing to 10 min.", "Together these used 25 vCPU-hours."]}}